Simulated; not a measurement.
{"material": "amorphous Zn₄₆In₂₆Zr₁₅Ga₁₃ oxide", "nominal_atomic_percent": {"Ga": 5.54, "In": 11.09, "O": 57.36, "Zn": 19.62, "Zr": 6.4}, "how_its_cells_were_made": "The learned potential PET-MAD-S 1.6 cooled 6 melts of about 100 atoms (starting temperature 2900 to 3200 K) at 64 to 190 K/ps, with its pressure corrected to DFT's, to 45% of their starting temperature, and then to 300 K in a few ps. VASP, in r²SCAN+rVV10 without spin, then relaxed each glass's atoms and volume at 0 K. Springs kept the hot anions from pairing. So fast a quench leaves more disorder than a real glass has, and the composition may really crystallise or unmix.", "cell": "Number 4 of 6. One cell's values scatter about the glass's.", "atoms_in_the_cell": {"Ga": 5, "In": 11, "O": 57, "Zn": 19, "Zr": 7}, "structure": {"method": "A learned potential's quench, last relaxed in r²SCAN+rVV10 by our DFT code.", "cubic_cell_side_angstrom": 10.722, "positions_angstrom": {"Ga": [[6.84, 5.67, 8.14], [7.89, 2.98, 0.87], [0.28, 1.45, 0.36], [4.53, 7.98, 7.53], [3.72, 4.32, 8.0]], "In": [[9.86, 1.58, 6.06], [2.14, 1.36, 3.55], [9.83, 3.46, 8.76], [7.02, 10.26, 6.75], [7.12, 8.27, 9.4], [2.36, 9.43, 9.9], [7.61, 9.4, 3.75], [1.74, 8.18, 2.55], [4.93, 0.73, 9.23], [6.35, 6.7, 4.97], [9.39, 6.65, 3.57]], "O": [[8.95, 9.51, 7.14], [7.24, 7.39, 3.04], [3.37, 0.45, 5.16], [6.15, 6.37, 9.76], [7.93, 0.37, 5.05], [5.69, 9.32, 8.23], [8.66, 6.97, 0.07], [0.03, 3.52, 6.86], [8.08, 4.33, 7.71], [2.7, 5.45, 6.85], [8.35, 6.28, 5.41], [5.96, 1.25, 7.46], [2.42, 3.4, 4.31], [0.66, 10.62, 10.16], [8.41, 2.98, 5.38], [6.7, 8.84, 0.62], [8.44, 9.88, 9.78], [3.05, 2.76, 7.23], [5.6, 6.59, 6.97], [0.58, 8.38, 8.88], [5.62, 2.72, 5.16], [8.98, 10.09, 2.29], [8.18, 7.11, 8.01], [5.53, 4.12, 8.21], [0.72, 0.42, 7.1], [9.21, 1.45, 0.36], [3.97, 8.5, 3.22], [8.04, 2.34, 2.58], [6.13, 8.91, 5.29], [0.5, 6.87, 6.61], [1.61, 1.72, 1.53], [2.21, 6.48, 3.72], [0.09, 5.62, 9.41], [9.2, 1.49, 8.11], [8.62, 5.27, 2.09], [6.53, 1.57, 0.15], [5.08, 6.94, 1.32], [3.08, 0.04, 8.39], [2.84, 5.01, 9.49], [5.15, 5.37, 4.04], [0.96, 2.66, 9.75], [6.49, 4.29, 0.87], [10.72, 1.51, 4.14], [0.07, 7.07, 1.98], [3.3, 7.64, 8.89], [3.39, 4.98, 1.4], [3.26, 8.49, 6.23], [3.99, 2.51, 10.05], [9.0, 4.02, 10.55], [1.48, 10.03, 3.34], [9.57, 8.59, 4.46], [6.1, 10.51, 2.43], [0.82, 4.26, 1.44], [4.22, 10.46, 0.23], [3.89, 2.4, 2.38], [2.83, 8.19, 0.76], [10.38, 4.78, 4.18]], "Zn": [[1.88, 1.65, 8.37], [9.3, 4.68, 5.99], [9.43, 7.78, 6.33], [4.31, 9.52, 4.75], [5.54, 3.67, 10.12], [3.83, 6.36, 10.61], [7.1, 1.97, 4.2], [2.31, 10.2, 6.57], [2.17, 6.93, 5.54], [1.38, 4.75, 3.27], [1.72, 3.81, 6.03], [10.34, 10.29, 3.65], [9.53, 3.15, 3.54], [9.7, 7.28, 9.16], [5.09, 1.3, 1.51], [4.0, 6.22, 2.83], [6.86, 3.02, 6.82], [4.37, 1.72, 6.21], [4.43, 3.61, 3.86]], "Zr": [[2.6, 3.37, 0.64], [1.55, 6.52, 8.32], [7.83, 10.69, 0.86], [10.01, 10.4, 8.59], [7.05, 6.29, 1.13], [4.86, 8.98, 1.5], [10.16, 5.52, 0.75]]}}, "density": {"method": "The volume that VASP's r²SCAN+rVV10 gave after the learned potential's quench.", "known_error": "It was 4% from the measured density (root mean square) in 45 oxide glasses and dense films.", "g_per_cm3": 5.93}, "thermal_conductivity": {"method": "Calculated by the harmonic theory of Allen and Feldman, in r²SCAN+rVV10 without spin, by our plane-wave PAW DFT code. That relaxed the cell's atoms again at its volume, to 0.003 eV/Å, and found its force constants by perturbation theory, at 500 eV and Γ. They were interpolated to 4×4×4 wavevectors, with the long-ranged forces of the Born charges. A mode's diffusivity sums its couplings to the others by the heat flux, and we gave that sum's delta function a Gaussian's standard deviation of 1 meV, which is four spacings of the lower half of the modes. The modes have Bose–Einstein statistics, and the structure is frozen at every temperature. Anharmonicity, the long free paths of sound waves, any electrons' heat and a film's interfaces are left out.", "known_error": "It usually reads low, and it failed its check on films. For about 55 bulk oxide glasses at room temperature, it gave a median 0.8 of the measured value, and 0.65 to 1.1 for eight in ten. About a quarter of those were measured as diffusivities, which we multiplied by our own heat capacities. For 19 oxide and nitride films the median was 0.8 too, but that range was 0.5 to 1.6, and it predicted the changes between one laboratory's films no better than assuming none. In–Zn and In–Ga–Zn oxides read 0.45 to 0.75, and no oxide of Hf or Zr could be checked. Other temperatures are nearly unchecked, and the cold values can be much lower still, as Si₃N₄'s was at 100 K.", "at_300_k_w_per_m_k": 0.847, "along_x_y_and_z_at_300_k_w_per_m_k": [0.853, 0.85, 0.838], "by_temperature_w_per_m_k": {"100 K": 0.47, "150 K": 0.624, "200 K": 0.729, "250 K": 0.799, "300 K": 0.847, "400 K": 0.905, "500 K": 0.935, "600 K": 0.953}}, "dielectric_response": {"method": "Perturbation theory in r²SCAN+rVV10 by our DFT code, on a shifted 2×2×2 mesh, with the ions' part from the harmonic modes at Γ. One soft mode can dominate that part in a cell.", "known_error": "These weren't themselves checked against measurements. In 356 oxide cells both constants were a median 2% above those of a method in VASP, whose static constant erred by about 25% against measured oxides. That one was 1.6 to 1.8 times too high for five of nine films with much La or Zr, and only 0.4 to 0.6 of the four highest measured constants, those of Nb₂O₅, SrTa₂O₆, LaLuO₃ and a bismuth borate.", "electronic_dielectric_constant": 4.28, "static_dielectric_constant": 19.3, "mean_born_charges_e": {"Ga": 2.98, "In": 3.28, "O": -2.21, "Zn": 2.15, "Zr": 4.91}}, "notes_on_the_results": {"remarks": ["1 of the 6 melts showed Bragg peaks at first, and ended amorphous only when cooled again, faster."]}, "run_times": ["r²SCAN+rVV10 relaxation, perturbation theory with a field and Allen–Feldman sums in our DFT code (99 atoms): 773 s on 16 vCPUs (AMD EPYC)."]}